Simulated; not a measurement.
{"title": "SiHCl₃(g) → SiCl₃* + H*, at neighbouring atoms of two dimers in one row (bare Ge and bare Sn) on Ge(001)-2×1", "sort": "dissociative adsorption", "process": "epitaxy on Ge from the vapour, or its doping, pretreatment or contamination", "equation": "SiHCl₃(g) → SiCl₃* + H*", "surface": "Ge(001)-2×1: rows of dimers, eight to a cell. It is clean. The site is neighbouring atoms of two dimers in one row (Ge and Sn), which are bare. In the equation, * marks a group on the surface.", "molecules": ["trichlorosilane"], "series": [{"series": "dissociative adsorption, as the site's atoms change (reaction: SiHCl₃(g) → SiCl₃* + H*; crystal: Ge; face: (001)-2×1; cover of the other sites: none; site: neighbouring atoms of two dimers in one row)", "what_changes": "the site's atoms", "here": "at neighbouring atoms of two dimers in one row (bare Ge and bare Sn)"}, {"series": "dissociative adsorption, as the reaction changes (crystal: Ge; face: (001)-2×1; cover of the other sites: none; at neighbouring atoms of two dimers in one row (bare Ge and bare Sn))", "what_changes": "the reaction", "here": "SiHCl₃(g) → SiCl₃* + H*"}, {"series": "dissociative adsorption, as the site changes (reaction: SiHCl₃(g) → SiCl₃* + H*; crystal: Ge; face: (001)-2×1; cover of the other sites: none; site's atoms: Ge and Sn)", "what_changes": "the site", "here": "at neighbouring atoms of two dimers in one row (bare Ge and bare Sn)"}], "method": {"slab": "The slab has 7 atomic layers, and was built at the bulk's r²SCAN+rVV10 lattice constants. Its lowest two layers are held, as is the underside's ending of H. The top's reconstruction and cover were chosen, and weren't tested against others. For this record DFT relaxed all but the 64 held atoms of the slab's 144 (SnGe₁₁₁H₃₂), in a periodic cell of 16.00 by 16.00 Å at 90° (2.56 nm²) that is 27.5 Å high.", "dft": "Plane-wave PAW DFT in our DFT code, with a cutoff of 510 eV (around which the plane waves fade out), the single k-point (0.25, 0.25), Gaussian smearing of 0.02 eV and a dipole correction. Each gas is one molecule in a box, at the same cutoff. Structures were converged on r²SCAN+rVV10's own forces, to 0.03 eV/Å unless a doubt says otherwise, by our optimiser, in which a learned potential only chooses the next point. Each energy is then a single point with a search for lower electronic states, magnetic ones included. The values in HSE06-D3(BJ), rev-vdW-DF2 and RPBE are such single points on r²SCAN+rVV10's structures, and not those methods' own minima or saddles. RPBE has no dispersion term, so can put a state that dispersion binds, as it does a large adsorbed molecule, far too high.", "search": "Paths were searched with the potential PET-MAD (PET-MAD-S 1.6, learned from r²SCAN without spin), with D3(BJ) added. From 2 choices of reacting atoms it relaxed 100 poses with the bonds half made, tried to climb from 11 of them to saddles, and drove the bonds from 10 other starts, and found 10 paths, repeats included. The choices were of these sorts: SiCl₃ goes to the Ge atom and H to the Sn atom; SiCl₃ goes to the Sn atom and H to the Ge atom. 2 of the lowest paths were then tried in DFT. The record gives one that runs downhill from the gas if there is one, and otherwise the lowest, preferring those without side reactions. Each saddle has a negative curvature in DFT, and was followed down on both sides. A lower path, or another reaction altogether, may exist. Any barrier between the gas and the path's start wasn't searched for in DFT.", "zero_point_terms": "They are harmonic, from the vibrations of 12 atoms at and around the reacting bonds, with all the others held. Each is for r²SCAN+rVV10's own states, and needn't suit a method whose value is between others.", "warnings": "The optimiser's points go through the program's interface for dynamics, which can warn of a trajectory's energy whenever the search jumps to an unrelated structure. A real change of electronic state at a given structure shows against its single point, and is then listed as a doubt."}, "known_errors": ["This sort of step missed our check against measurements. Against 3 measured activation energies of hydrides' and HCl's sticking on Si(001) and Ge(001), with zero-point terms added and the lowest of our mechanisms for each, r²SCAN+rVV10 was off by 0.33 eV on average (98% of their mean size), and too low in each. On the same structures the error was 0.26 eV (77%) in HSE06-D3(BJ), 0.21 eV (62%) in rev-vdW-DF2, 0.19 eV (57%) in RPBE. An apparent activation energy of sticking is only a rough measure of the saddle's energy from the gas.", "In 94 random steps of this kind, a second search with two to four times the tries found a path more than 0.1 eV lower, or one with no barrier, in 6, where barriers averaged 1.0 eV. Six slower ones hadn't ended, and neither search can find a mechanism that wasn't among its routes.", "On our structures, mostly of non-metals, VASP's single points repeated 133 of r²SCAN+rVV10's barriers to 0.008 eV on average (1% of their mean size), and 159 reaction energies to 0.012 eV (1%). A finer k-mesh moved such values by under 0.01 eV on average (under 1%), and by 0.17 eV at most.", "Energies are electronic ones, extrapolated to no smearing, with no zero-point, thermal or entropy terms and no spin–orbit coupling. They hold for this slab and coverage, and the slab's size wasn't varied for this case."], "reacting_bonds": {"site_and_mechanism": "SiCl₃ goes to the Sn atom and H to the Ge atom", "bonds_to_form": ["Si145–Sn15", "H149–Ge11"], "bonds_to_break": ["Si145–H149"]}, "outcome": "One saddle was found on the path.", "values": [{"quantity": "barrier", "definition": "The energy of the saddle less that of the adsorbed complex. The path itself starts 0.04 eV above the latter, and no barrier between those two was calculated.", "eV": {"r²SCAN+rVV10": 0.65, "HSE06-D3(BJ)": 0.74, "rev-vdW-DF2": 0.65, "RPBE": 0.7}, "agreement": "The slab's 3 methods with dispersion span 0.09 eV, or 14% of r²SCAN+rVV10's value.", "zero_point_term_to_add_eV": {"r²SCAN+rVV10": -0.08}}, {"quantity": "saddle's energy from the gas", "definition": "The energy of the saddle less that of the reactants apart. It's negative where the saddle lies below the gas's level.", "eV": {"r²SCAN+rVV10": 0.24, "HSE06-D3(BJ)": 0.15, "rev-vdW-DF2": 0.27, "RPBE": 0.97}, "agreement": "The slab's 3 methods with dispersion agree on the sign, and span 0.12 eV, or 50% of r²SCAN+rVV10's value. RPBE, without dispersion, has the same sign as r²SCAN+rVV10.", "zero_point_term_to_add_eV": {"r²SCAN+rVV10": -0.07}}, {"quantity": "reverse barrier", "definition": "The energy of the saddle less that of the path's end.", "eV": {"r²SCAN+rVV10": 1.34, "HSE06-D3(BJ)": 1.39, "rev-vdW-DF2": 1.1, "RPBE": 1.19}, "agreement": "The slab's 3 methods with dispersion span 0.29 eV, or 22% of r²SCAN+rVV10's value.", "zero_point_term_to_add_eV": {"r²SCAN+rVV10": -0.06}}, {"quantity": "largest rise", "definition": "Each method's own largest rise from one state to a later one, between the reactants and the products, among the states that it calculated. In r²SCAN+rVV10 it's from the adsorbed complex to the saddle.", "eV": {"r²SCAN+rVV10": 0.65, "HSE06-D3(BJ)": 0.74, "rev-vdW-DF2": 0.65, "RPBE": 0.97}, "agreement": "The slab's 3 methods with dispersion span 0.09 eV, or 14% of r²SCAN+rVV10's value.", "zero_point_term_to_add_eV": {"r²SCAN+rVV10": -0.08}}, {"quantity": "adsorption energy", "definition": "The energy of the adsorbed complex less that of the reactants apart. It's negative where the gas binds, before it reacts. Only places near the reacting sites were searched.", "eV": {"r²SCAN+rVV10": -0.41, "HSE06-D3(BJ)": -0.6, "rev-vdW-DF2": -0.37, "RPBE": 0.28}, "agreement": "The slab's 3 methods with dispersion agree on the sign, and span 0.23 eV, or 56% of r²SCAN+rVV10's value. RPBE, without dispersion, has the opposite sign to r²SCAN+rVV10.", "zero_point_term_to_add_eV": {"r²SCAN+rVV10": 0.01}}, {"quantity": "reaction energy", "definition": "The energy of the path's end less that of the reactants apart. It's negative where the step releases energy. The product is the minimum in which this path ends, and may not be the lowest.", "eV": {"r²SCAN+rVV10": -1.1, "HSE06-D3(BJ)": -1.24, "rev-vdW-DF2": -0.82, "RPBE": -0.22}, "agreement": "The slab's 3 methods with dispersion agree on the sign, and span 0.42 eV, or 38% of r²SCAN+rVV10's value. RPBE, without dispersion, has the same sign as r²SCAN+rVV10.", "zero_point_term_to_add_eV": {"r²SCAN+rVV10": -0.01}}, {"quantity": "reaction energy to the lowest product found", "definition": "The same equation's energy, to the lowest product of a separate search over sites and conformers, which a learned potential proposed and DFT relaxed. No path to that product was calculated. This case's series take this value. Its route or site, before it relaxed: SiCl₃ goes to the Sn atom and H to the Ge atom. In it Ge11 is bonded to H149, Ge27, Ge23 and Ge12; Sn15 is bonded to Si145, Ge31, Ge27 and Ge16; Si145 is bonded to Cl147, Cl146, Cl148 and Sn15; H149 is bonded to Ge11. It's the lower of the two in r²SCAN+rVV10, but in RPBE the product of the plain reaction energy lies lower.", "eV": {"r²SCAN+rVV10": -1.16, "HSE06-D3(BJ)": -1.33, "rev-vdW-DF2": -0.9, "RPBE": -0.19}, "agreement": "The slab's 3 methods with dispersion agree on the sign, and span 0.43 eV, or 37% of r²SCAN+rVV10's value. RPBE, without dispersion, has the same sign as r²SCAN+rVV10."}], "rate_constants": {"about": "log₁₀ of rates in s⁻¹ over one saddle at one site, by harmonic transition-state theory. Each takes its method's energies, and r²SCAN+rVV10's quantum vibrations of the atoms that the zero-point terms cover, with those under 50 cm⁻¹ raised to that. The spread is that of the methods with dispersion. It isn't the whole error, since tunnelling, other paths, anharmonic motion and the other atoms' entropy are left out. None is given where a barrier is too low for the theory, or from a molecule that the method binds by under 3kT. They haven't been checked against measurements, and aren't rates of growth or etching.", "tables": [{"of": "From the gas over the saddle. It's for a free site and an ideal gas at 1 Torr, and holds while adsorbed molecules mostly desorb again. None is given where they would mostly fill the site.", "rates": [{"celsius": 300, "log10_per_second": {"r²SCAN+rVV10": -1.4, "HSE06-D3(BJ)": -0.6, "rev-vdW-DF2": -1.7, "RPBE": -7.8}, "spread_in_decades": 1.1}, {"celsius": 400, "log10_per_second": {"r²SCAN+rVV10": -1.0, "HSE06-D3(BJ)": -0.3, "rev-vdW-DF2": -1.3, "RPBE": -6.5}, "spread_in_decades": 1.0}, {"celsius": 500, "log10_per_second": {"r²SCAN+rVV10": -0.7, "HSE06-D3(BJ)": -0.1, "rev-vdW-DF2": -1.0, "RPBE": -5.5}, "spread_in_decades": 0.9}]}, {"of": "From the adsorbed complex over the saddle. The molecule can desorb instead, so this doesn't rank gases by how readily they react.", "rates": [{"celsius": 300, "log10_per_second": {"r²SCAN+rVV10": 6.4, "HSE06-D3(BJ)": 5.6, "rev-vdW-DF2": 6.5, "RPBE": null}, "spread_in_decades": 0.9}, {"celsius": 400, "log10_per_second": {"r²SCAN+rVV10": 7.2, "HSE06-D3(BJ)": 6.5, "rev-vdW-DF2": 7.2, "RPBE": null}, "spread_in_decades": 0.7}, {"celsius": 500, "log10_per_second": {"r²SCAN+rVV10": 7.8, "HSE06-D3(BJ)": 7.2, "rev-vdW-DF2": 7.8, "RPBE": null}, "spread_in_decades": 0.6}]}, {"of": "Backwards from the path's end over the saddle.", "rates": [{"celsius": 300, "log10_per_second": {"r²SCAN+rVV10": 1.1, "HSE06-D3(BJ)": 0.7, "rev-vdW-DF2": 3.3, "RPBE": 2.4}, "spread_in_decades": 2.6}, {"celsius": 400, "log10_per_second": {"r²SCAN+rVV10": 2.8, "HSE06-D3(BJ)": 2.5, "rev-vdW-DF2": 4.7, "RPBE": 4.0}, "spread_in_decades": 2.2}, {"celsius": 500, "log10_per_second": {"r²SCAN+rVV10": 4.1, "HSE06-D3(BJ)": 3.8, "rev-vdW-DF2": 5.7, "RPBE": 5.1}, "spread_in_decades": 1.9}]}]}, "states": {"about": "All of these are r²SCAN+rVV10's, unless a key names another method. An atom's number is its place in the cell, and a bonded neighbour is any atom within about 1.3 times the sum of the covalent radii, which at a saddle can be a mere contact. Energies count from the surface before the step, with any arriving gas far away. An imaginary wavenumber is from DFT's curvature along a direction that the optimiser's model gave, so its size is a lower limit. Stiff vibrations are the harmonic ones above 1300 cm⁻¹, of the atoms around the reacting bonds alone. Bader's charges are left out where their basins were doubtful, and on a slab with covalent bonds between like atoms, where their signs can mislead. Löwdin's are on another scale, and are too positive by the electrons that their orbitals miss, as their mean shows. A slab's gap and edges are those of the whole thin slab at its k-points, surface states and underside included, so they aren't the material's own. Those points omit Γ, so they can overstate even the slab's gap, and serve only to compare states. Where a molecule has no bound empty level, its LUMO is a state of its box. The dipole is the whole cell's, and is positive where its positive end is on top.", "in_order": [{"state": "the surface before the step", "is": "a minimum", "bonded_neighbours_Å": {"Ge11": "Ge23 2.43, Ge27 2.43, Ge12 2.53", "Sn15": "Ge31 2.72, Ge27 2.72, Ge16 2.75"}, "loewdin_charges_e": {"Ge11": 0.2, "Sn15": 0.09, "mean of all atoms": 0.03}, "gap_eV": {"r²SCAN+rVV10": 0.73, "HSE06-D3(BJ)": 1.08}, "band_edges_from_the_vacuum_eV": {"r²SCAN+rVV10": {"highest_filled": -5.12, "lowest_empty": -4.38}, "HSE06-D3(BJ)": {"highest_filled": -5.21, "lowest_empty": -4.13}}, "dipole_e_Å": -0.07}, {"state": "the arriving gas", "is": "a molecule of SiHCl₃", "lengths_Å": {"Si145–H149": 1.47}, "stiff_vibrations_per_cm": [2303], "bonded_neighbours_Å": {"Si145": "H149 1.47, Cl148 2.03, Cl146 2.03, Cl147 2.03", "H149": "Si145 1.47"}, "loewdin_charges_e": {"Si145": 1.09, "H149": -0.08, "mean of all atoms": 0.07}, "homo_lumo_gap_eV": {"r²SCAN+rVV10": 7.45, "HSE06-D3(BJ)": 8.21}}, {"state": "the adsorbed complex", "is": "a minimum off the path, the lowest that was found with the gas whole, which may lie at another site", "energy_eV": -0.41, "lengths_Å": {"Si145–H149": 1.47, "Cl146–Ge11": 3.48, "H149–Ge7": 3.03}, "stiff_vibrations_per_cm": [2285], "bonded_neighbours_Å": {"Ge7": "Ge19 2.51, Ge23 2.52, Ge8 2.53", "Ge11": "Ge23 2.43, Ge27 2.43, Ge12 2.54", "Si145": "H149 1.47, Cl147 2.02, Cl148 2.03, Cl146 2.04", "Cl146": "Si145 2.04", "H149": "Si145 1.47"}, "loewdin_charges_e": {"Ge7": -0.11, "Ge11": 0.18, "Si145": 1.06, "Cl146": -0.2, "H149": -0.09, "mean of all atoms": 0.03}, "gap_eV": {"r²SCAN+rVV10": 0.74, "HSE06-D3(BJ)": 1.09}, "dipole_e_Å": -0.03}, {"state": "the path's start", "is": "a minimum", "energy_eV": -0.37, "lengths_Å": {"Si145–Sn15": 4.79, "H149–Ge11": 2.28, "Si145–H149": 1.49}}, {"state": "the saddle", "is": "a saddle", "energy_eV": 0.24, "lengths_Å": {"Si145–Sn15": 2.82, "H149–Ge11": 1.79, "Si145–H149": 1.71}, "angles_deg": {"H149–Si145–Sn15": 76, "Si145–H149–Ge11": 165}, "imaginary_wavenumber_per_cm": 55, "bonded_neighbours_Å": {"Ge11": "H149 1.79, Ge27 2.43, Ge23 2.49, Ge12 2.59", "Sn15": "Ge27 2.61, Ge31 2.68, Ge16 2.70, Si145 2.82", "Si145": "H149 1.71, Cl147 2.05, Cl148 2.09, Cl146 2.12, Sn15 2.82", "H149": "Si145 1.71, Ge11 1.79"}, "loewdin_charges_e": {"Ge11": 0.14, "Sn15": 0.2, "Si145": 0.89, "H149": -0.1, "mean of all atoms": 0.03}, "gap_eV": {"r²SCAN+rVV10": 0.77, "HSE06-D3(BJ)": 1.12}, "dipole_e_Å": -0.46}, {"state": "the path's end", "is": "a minimum", "energy_eV": -1.1, "lengths_Å": {"Si145–Sn15": 2.56, "H149–Ge11": 1.54, "Si145–H149": 4.63}, "stiff_vibrations_per_cm": [2026], "bonded_neighbours_Å": {"Ge11": "H149 1.54, Ge27 2.44, Ge23 2.45, Ge12 2.58", "Sn15": "Si145 2.56, Ge31 2.61, Ge27 2.61, Ge16 2.68", "Si145": "Cl147 2.04, Cl146 2.06, Cl148 2.06, Sn15 2.56", "H149": "Ge11 1.54"}, "loewdin_charges_e": {"Ge11": 0.07, "Sn15": 0.19, "Si145": 0.88, "H149": -0.03, "mean of all atoms": 0.03}, "gap_eV": {"r²SCAN+rVV10": 0.73, "HSE06-D3(BJ)": 1.07}, "dipole_e_Å": -0.25}]}, "structures": {"about": "Positions in Å of the reacting groups and the atoms that hold them, with the vacuum along +z. The slab is periodic in its plane, so two bonded atoms may be printed a cell apart. The minima and saddles are r²SCAN+rVV10's.", "the path's start": "Ge11 8.98 7.97 14.90; Ge12 11.39 8.00 15.73; Sn15 8.58 12.01 16.00; Ge16 11.12 12.00 14.97; Ge23 8.08 5.85 14.12; Ge27 8.07 10.09 14.14; Ge31 8.07 13.92 14.13; Si145 7.15 7.92 18.05; Cl146 6.01 9.58 17.83; Cl147 7.95 7.87 19.91; Cl148 6.06 6.25 17.69; H149 8.26 7.98 17.07", "the saddle": "Ge11 8.89 8.11 15.17; Ge12 11.40 8.05 15.78; Sn15 8.63 11.82 15.59; Ge16 11.24 11.97 14.92; Ge23 8.08 5.95 14.23; Ge27 8.10 9.97 13.82; Ge31 8.01 14.01 14.17; Si145 7.48 10.18 17.57; Cl146 5.82 11.49 17.47; Cl147 8.65 10.63 19.19; Cl148 6.40 8.49 18.18; H149 8.30 9.07 16.55", "the path's end": "Ge11 8.81 7.92 15.38; Ge12 11.35 7.98 15.79; Sn15 8.69 12.00 15.41; Ge16 11.33 11.99 14.95; Ge23 8.12 5.93 14.14; Ge27 8.04 9.84 14.08; Ge31 8.04 14.10 14.00; Si145 7.73 12.48 17.74; Cl146 8.20 14.40 18.29; Cl147 8.35 11.22 19.21; Cl148 5.67 12.37 17.62; H149 8.08 7.97 16.74"}, "run_times": ["relaxations with the learned potential PET-MAD and D3(BJ) (144 atoms): 47 s on 8 vCPUs (AMD EPYC).", "r²SCAN+rVV10 relaxation in our DFT code, with the learned potential PET-MAD choosing the steps, 14 runs (144 to 151 atoms): 130 to 863 s each on 16 vCPUs (AMD EPYC).", "r²SCAN+rVV10 single point in our DFT code, with a search for lower electronic states, 14 runs (144 to 149 atoms): 282 to 1,362 s each on 16 vCPUs (AMD EPYC, AMD EPYC 9755, Intel Xeon, Intel Xeon 6975P-C).", "search for the step's paths with the learned potential PET-MAD and D3(BJ) (149 atoms): 1,797 s on 16 vCPUs (AMD EPYC).", "r²SCAN+rVV10 relaxation of a molecule in our DFT code, with the learned potential PET-MAD choosing the steps (5 atoms): 15 s on 8 vCPUs (AMD EPYC).", "r²SCAN+rVV10 single point of a molecule in our DFT code, with a search for lower electronic states (5 atoms): 18 s on 8 vCPUs (AMD EPYC).", "r²SCAN+rVV10 search for saddles and their ends in our DFT code, with the learned potential PET-MAD choosing the steps (149 atoms): 6,018 s on 16 vCPUs (Intel Xeon).", "search for the lowest product with the learned potential PET-MAD and D3(BJ) (149 atoms): 345 s on 16 vCPUs (AMD EPYC).", "rev-vdW-DF2 single point in our DFT code, with a search for lower electronic states, 2 runs (144 to 149 atoms): 235 to 280 s each on 16 vCPUs (AMD EPYC, Intel Xeon).", "RPBE single point in our DFT code, with a search for lower electronic states, 2 runs (144 to 149 atoms): 247 to 660 s each on 16 vCPUs (AMD EPYC, Intel Xeon).", "HSE06-D3(BJ) single point in our DFT code, with a search for lower electronic states (149 atoms): 45 s on one H100.", "rev-vdW-DF2 single point of a molecule in our DFT code, with a search for lower electronic states (5 atoms): 12 s on 8 vCPUs (AMD EPYC).", "RPBE single point of a molecule in our DFT code, with a search for lower electronic states (5 atoms): 7 s on 8 vCPUs (AMD EPYC).", "HSE06-D3(BJ) single point of a molecule in our DFT code, with a search for lower electronic states (5 atoms): 16 s on 8 vCPUs (AMD EPYC).", "HSE06-D3(BJ) single point in our DFT code, with a search for lower electronic states (144 atoms): 33 s on one H200.", "rev-vdW-DF2 single points on 3 structures in our DFT code, with a search for lower electronic states (149 atoms): 1,154 s on 16 vCPUs (Intel Xeon).", "RPBE single points on 3 structures in our DFT code, with a search for lower electronic states (149 atoms): 674 s on 16 vCPUs (AMD EPYC).", "HSE06-D3(BJ) single points on 3 structures in our DFT code, with a search for lower electronic states (149 atoms): 127 s on one H100.", "r²SCAN+rVV10 force constants by finite differences in our DFT code, 4 runs (144 to 149 atoms): 1,363 to 4,589 s each on 16 vCPUs (AMD EPYC, Intel Xeon).", "r²SCAN+rVV10 force constants by finite differences in our DFT code (5 atoms): 65 s on 8 vCPUs (AMD EPYC)."]}